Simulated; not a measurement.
{"formula": "FePt9Ga2", "space_group": "P4/mmm", "property": "Bader charges", "method": {"name": "r²SCAN, with Bader's analysis of the density", "program": "our DFT code", "known_error": "In our tests on over 100 crystals, our DFT code's and VASP's mean charges of an element differed by 0.01 e in the median, and by about 0.3 e at most, in perchlorates, where our DFT code's match a calculation with all the electrons."}, "notes": ["A Bader charge is not an oxidation state: in a salt it's usually smaller, and in an alloy it also counts how the atoms share the space.", "Our own script averages the atoms' charges, and gives any maximum of the density on a bond between two like atoms of a non-metal or metalloid to those atoms.", "Electrons between the atoms, as in an electride, count as an atom's unless the density has a maximum there.", "The values leave out spin–orbit coupling.", "The remaining notes are on the crystal's structure and ground state.", "r²SCAN puts the magnetic metals Cr, Fe and Co too low in energy beside many of their compounds, so one that has been made can seem unstable, most of all where that element is among its competing phases.", "r²SCAN can give a metal moments that are too large, or that the real one lacks, and can choose the wrong order."], "values": {"mean_charges_e": {"Fe": 1.07, "Pt": -0.34, "Ga": 0.99}, "mean_basin_volumes_Å3": {"Fe": 9.4, "Pt": 16.5, "Ga": 10.3}}, "structure": {"cell": {"a": 3.898, "c": 11.723}, "sites": [["Fe", "1a", 0, 0, 0], ["Pt", "1c", 0.5, 0.5, 0], ["Pt", "2e", 0, 0.5, 0.5], ["Pt", "2h", 0.5, 0.5, 0.3328], ["Pt", "4i", 0, 0.5, 0.1646], ["Ga", "2g", 0, 0, 0.3336]], "relaxed_in": "r²SCAN", "starting_structure": "a calculated one from the Alexandria database"}, "ground_state": {"method": "r²SCAN", "program": "our DFT code", "energy_above_hull_meV_per_atom": 12, "magnetic_order": "antiferromagnetic"}, "run_times": {"this_property": ["Our DFT code, r²SCAN single point with Bader charges (24 atoms, 270 k-points, spin-polarised): 82 s on 16 vCPUs (AMD EPYC)."]}}